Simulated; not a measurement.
{"formula": "Ca2CrTaO6", "space_group": "P2_1/c", "property": "effective masses", "method": {"name": "r²SCAN+U without spin–orbit coupling or phonons, as the bare bands' conductivity masses, averaged over each edge's carriers at 300 K", "program": "The DFT code and BoltzTraP2 26.3.1"}, "notes": ["A carrier's mass is the harmonic mean over directions.", "The distance to the next band is the least at one k-point, among the states within 0.1 eV of the edge.", "Spin–orbit coupling on its heavy atoms can change the masses markedly.", "The moments are held in their order, which a real crystal may have lost at 300 K. Another order, even of nearly the same energy, can halve or double a heavy mass.", "Values are capped at 50 mₑ. A heavier mass is only rough, and the interpolation's noise can make it far too light.", "These masses can depend strongly on the U, and with the same U two codes differed by a quarter in one of our tests. Real carriers in such a crystal may hop as small polarons, which are left out.", "Coordinates of k are in the reciprocal axes of the conventional cell.", "The remaining notes are on the crystal's structure and ground state.", "In our tests on oxides, the gap in r²SCAN with a U missed measured ones by 0.5 eV on average, and was about as often too wide as too narrow.", "r²SCAN+U can choose the wrong magnetic order, or give one to a crystal that really has none."], "caution": "Some of these results are doubtful; see the notes after them.", "values": {"electron_mass_mₑ": 0.93, "electron_masses_by_direction_mₑ": {"along b": 0.72, "along a": 0.72, "normal to the ab plane": 2.3}, "electron_density_of_states_mass_mₑ": 1.3, "effective_density_of_conduction_states_at_300_K_per_cm3": 3.9e+19, "conduction_bottom_at": "Γ", "distance_to_the_next_conduction_band_of_its_spin_eV": 0.03, "hole_mass_mₑ": 4.0, "hole_masses_by_direction_mₑ": {"along b": 2.7, "along a": 2.7, "normal to the ab plane": "over 50"}, "hole_density_of_states_mass_mₑ": 5.3, "effective_density_of_valence_states_at_300_K_per_cm3": 3.1e+20, "valence_top_at": "zone-boundary point k = (0.5, 0.5, 0)", "distance_to_the_next_valence_band_of_its_spin_eV": 0.16}, "structure": {"cell": {"a": 5.406, "b": 5.517, "c": 9.393, "beta": 124.93}, "sites": [["Ca", "4e", 0.2383, 0.0454, 0.7486], ["Cr", "2a", 0, 0, 0], ["Ta", "2d", 0.5, 0, 0.5], ["O", "4e", 0.1639, 0.2067, 0.4574], ["O", "4e", 0.2495, 0.7088, 0.455], ["O", "4e", 0.3343, 0.0235, 0.2503]], "relaxed_in": "r²SCAN+U (U = 1 eV on Cr)", "starting_structure": "a calculated one from the Materials Project"}, "ground_state": {"method": "r²SCAN+U", "program": "dft", "energy_above_hull_meV_per_atom": 0, "magnetic_order": "antiferromagnetic"}, "notes_on_the_results": {"notes": ["Holes, whose edge lies at the zone-boundary point k = (0.5, 0.5, 0): 2.67 mₑ along b, 2.70 along a and 140 normal to the ab plane, with a harmonic mean of 3.99. Their density-of-states mass, with all bands and valleys, is 5.33 mₑ. At the edge's own wavevector, the next band of its spin lies 0.26 eV lower. Among the states within 0.1 eV of the edge, that vertical distance falls to about 0.16 eV.", "The remaining notes are on the crystal's structure and ground state.", "Learned potentials relaxed some other structures of this formula and put them higher, and DFT didn't calculate them, so one may still be lower."], "on_the_method": {"known_error": "We have no test on magnets or on bands as narrow as its holes', whose masses depend strongly on the functional and the U, and whose real carriers often hop as small polarons."}}, "run_times": {"this_property": ["r²SCAN+U single point with band energies, 5 runs (20 atoms, 200 k-points, spin-polarised): from 45 s (bands at 320 k-points) to 71 s (bands at 265 k-points) on 16 vCPUs (AMD EPYC), summing to 5.2 min.", "BoltzTraP2, band interpolation and Boltzmann transport (20 atoms, 12 bands, 654 irreducible k-points): 11 s on 4 vCPUs (Intel Xeon).", "Together these used 84 vCPU-minutes."]}}